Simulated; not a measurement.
{"series": "ZrO2 with 2 X on cation sites, in a cell of 32 formula units, as a (111) film at +3% strain", "what_changes": "the element X", "about": "These values are gathered from the members' own records, and the series may have further members that aren't given here. A pair of members is compared in the methods that have both. The methods disagree on it if two put it in opposite orders, each by more than any stated margin, and it's otherwise too close to tell if one is within that margin. Signs are counted likewise. A percentage is null where the mean size is within the margin. Agreement between methods doesn't show that they're right.", "quantities": [{"quantity": "the monoclinic (P2₁/c) phase's energy over that of the polar phase in the film's named orientation, in meV per formula unit"}, {"quantity": "the tetragonal (P4₂/nmc) phase's energy over that of the polar phase in the film's named orientation, in meV per formula unit"}, {"quantity": "the best-oriented polar phase's energy over that of the polar phase in the film's named orientation, in meV per formula unit"}, {"quantity": "the polar phase's gap, in eV", "methods_and_checks": ["DFT, from structures that the learned potential PET-MAD proposed. Each semilocal functional has its own relaxations, and any other method is a single point on those of r²SCAN+rVV10. A film is a bulk cell, strained from its own composition's stress-free polar phase. The gap counts a defect's level. The nearest checks against measurements follow. The HSE06 gap, against a film of Hf0.5Zr0.5O2: 6% too high on 1 value (mark 10%). This met our marks."], "agreement": {"margin": 0.03, "all methods": {"on_each_pair's_order": {"agree": 1, "disagree": 0}}}}, {"quantity": "the barrier to uniform reversal by the tetragonal structure, in meV per formula unit"}, {"quantity": "the barrier to uniform reversal across the cation planes, in meV per formula unit"}, {"quantity": "the barrier on the lowest free path found, in meV per formula unit"}, {"quantity": "the polarisation that reverses by the tetragonal structure, in μC/cm²", "methods_and_checks": ["DFT, from structures that the learned potential PET-MAD proposed. Each semilocal functional has its own relaxations, and any other method is a single point on those of r²SCAN+rVV10. A film is a bulk cell, strained from its own composition's stress-free polar phase. The nearest checks against measurements follow, for r²SCAN+rVV10. The polarisation by the tetragonal route, against spontaneous ones inferred from Y-doped HfO2 films: 12% off on 3 values (mark 20%). This met our marks. That polarisation, against √3 times the remanent one of (111) HfO2 films with Ce, Y or Zr: 2.1 times as large on 5 values (mark 20%); the changes are 46% off; 2 of 2 go the right way. This missed our marks. A remanent value counts only the part of a film that is polar and switches."]}, {"quantity": "the polarisation that reverses across the cation planes, in μC/cm²", "methods_and_checks": ["DFT, from structures that the learned potential PET-MAD proposed. Each semilocal functional has its own relaxations, and any other method is a single point on those of r²SCAN+rVV10. A film is a bulk cell, strained from its own composition's stress-free polar phase. The nearest checks against measurements follow, for r²SCAN+rVV10. The polarisation by the tetragonal route, against spontaneous ones inferred from Y-doped HfO2 films: 12% off on 3 values (mark 20%). This met our marks. That polarisation, against √3 times the remanent one of (111) HfO2 films with Ce, Y or Zr: 2.1 times as large on 5 values (mark 20%); the changes are 46% off; 2 of 2 go the right way. This missed our marks. A remanent value counts only the part of a film that is polar and switches."]}]}